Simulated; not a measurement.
{"defect": "a vacancy of O", "passivant": "H", "place": "5.5 Å into the amorphous SiO₂ from interface 1, amorphous HfO₂ under amorphous SiO₂", "stack": "amorphous HfO₂ on amorphous SiO₂", "series": ["the passivants of one O vacancy (at O168, a vacancy of O) in a stack of amorphous HfO₂ on amorphous SiO₂, by the passivant", "H at the O vacancy of amorphous SiO₂ in a stack of amorphous HfO₂ on amorphous SiO₂, by its depth at interface 1, amorphous HfO₂ under amorphous SiO₂"], "model": "The clean cell has 225 atoms and is 11.0 × 11.0 Å in the plane. It repeats 12 Å of amorphous HfO₂ and 12 Å of amorphous SiO₂, with no vacuum. The periodic stack has 12 Å of amorphous HfO₂ and 12 Å of amorphous SiO₂, with two abrupt interfaces and no hydrogen. Both glasses were melted and quenched together, with walls to keep their cations from mixing, on the learned potential NEP89, and then annealed on the learned potential PET-MAD, while a restraint kept the layers from polarising along the normal. This one was chosen from 12 that r²SCAN relaxed, by their energies, gaps, built-in fields and odd coordinations. r²SCAN aged it by keeping whichever of 441 local disturbances lowered it, and relaxed its atoms and its period at a fixed area. It is one model of many possible local structures.", "method": "Plane-wave PAW DFT in our DFT code, with waves that fade out about a cutoff of 510 eV and end at 561, the one k-point (¼, ¼, ¼) and 0.01 eV of Gaussian smearing. The meta-GGA r²SCAN and the screened hybrid HSE06 each relaxed all the atoms, at a fixed lattice. The learned potential PET-MAD, which knows no charge, relaxed 48 starts of the bare defect and 50 with the passivant, and proposed their forms. Rough neutral single points, and then the relaxed states' orbitals, suggested which charges could be stable with the Fermi level between about -0.8 and 6.7 eV on HSE06's scale below. No charge past ±4 was tried, nor past ±2 in a cell that differs from the clean one only by an O atom or an added H. r²SCAN relaxed the likeliest forms, and any that were built by rule, with the charge +2, +1 or 0 when bare and +3, +2, +1, 0 or −1 with the passivant. In each charge that the bare defect or the passivated one held, it also relaxed any new form among the lowest two that another learned potential found from those forms and 32 or more distortions. For the bare and the passivated defect that search had two rounds, whose starts and forms are counted together, repeats included. The second had more and other distortions, and handed up to twice as many forms to r²SCAN. HSE06 relaxed the lowest of them, and further starts. Each charge's lowest state was then solved again with a free spin and a search for lower electronic states. A charge counts only if it stays at the defect, and its periodic images are removed by this study's own solution of Komsa and Pasquarello's model for layered dielectrics. The single points are only of the charges that HSE06 holds. So small a cell can't show a shallow level. A layer's band edges are calculated apart, in the same functional on a k-mesh, and lined up by the potential at its inner atoms. They are the bulk material's, and lack a thin layer's confinement, though a monolayer's are those of the lone sheet. A crystal's have r²SCAN's shift from spin–orbit coupling, which nothing else has, and a glass's lie in the tails of its bands. No energy has vibrations or temperature.", "known_errors": "Against 10 measured activation energies of H₂'s reaction with dangling bonds and of the H's loss, with zero-point terms, HSE06 was 0.35 eV off on average (16% of their size). That missed our marks, but beat predicting no change between like cases. The others' mean misses were: HISS 0.36 eV (17%), r²SCAN 0.39 eV (18%). At the Si and Ge of a channel, its barriers counted from H₂ in the gas were on average 0.33 eV too low (21%), and its energies to free an H atom 0.48 eV too high (18%). Some of the measured barriers count from H₂ dissolved in the oxide, which could move that first error by 0.1 eV (6%) either way. Those are all in Si, SiGe, SiC or SiO₂, and no other material's, passivant's or step's energy was checked. r²SCAN's anharmonic X–H stretches were on average 2.6% from 12 measured ones, some of them on free surfaces. That failed our check, as it did no better between like cases than predicting no change. Against 10 measured levels of dangling bonds at Si and SiC under SiO₂, HSE06 was 0.58 eV off on average (28% of the gap). That failed our check, as it did no better between like cases than predicting no change. On Si its +1/0 levels were on average 0.31 eV too low (28%), and its 0/−1 levels 0.13 eV too high (12%). On SiC those of a C adatom over a second-layer C, which may not be the measured centre, were 2.01 eV too high (62%). Against 46 measured levels of main-group defects in bulk crystals, placed in the middle of such stacks' channels, HSE06 gave a value for 43, and was 0.13 eV off on average (7% of the gap). That missed our marks, but beat predicting no change between like cases. Against 24 measured levels of transition metals placed likewise, HSE06 was 0.18 eV off on average (13% of the gap). That passed our check. Against 9 measured levels in insulators, which are less surely assigned, HSE06 gave a value for 7, and was 0.54 eV off on average (8% of the insulator's calculated gap), mostly too low. That missed our marks, but beat predicting no change between like cases. Against 36 measured valence offsets at insulators, HSE06 was 0.73 eV off on average (36% of their size), mostly too low. That missed our marks, but beat predicting no change between like cases. HSE06's isotropic hyperfine couplings were a median of 22% from 9 measured ones. That missed our marks, but beat predicting no change between like cases. This stack's HSE06 barrier for holes from amorphous HfO₂ into amorphous SiO₂, as a mean over its interfaces, is 0.37 eV (36%) under the median of 2 laboratories' measurements. A 4×4 k-mesh moved r²SCAN's formation energies of seven defects by up to 0.03 eV (about 1%) in a stack on Si that is 12 Å wide, and a Si vacancy's by 0.18 eV (about 5%) in one of 11 Å. The search for forms had one round unless the method says two, and it can miss a lower one, above all in a glass. After one round, a harder search put some charge over 0.1 eV lower in r²SCAN in 18 of 70 random defects, by 0.55 eV on average (19% of those formation energies) and up to 1.3. After two, a third round did so in 8 of 50 others, by 0.47 eV on average (23% of those formation energies) and up to 1.0. A state with fewer than two unpaired electrons had our DFT code's light search for lower electronic states, and its standard one lowered none of 180 such states. In 139 defects, VASP's r²SCAN levels on the same structures differed by 0.02 eV on average (0.8% of the first layer's HSE06 gap). In 73 cases drawn at random, a wider search from another seed found a passivated form over 0.1 eV lower in r²SCAN for 21, by up to 3.44 eV (74% of its binding energy). In 69 cases, VASP's r²SCAN binding energy on the same structures differed by 0.03 eV on average (0.5%).", "notes": ["In HSE06's charge +3 the passivant has left the vacancy's neighbours, and bonds only to O111. That charge's energies and levels are those of the open vacancy with the passivant beside it.", "In HSE06's charge +2 the passivant has left the vacancy's neighbours, and bonds only to O111. That charge's energies and levels are those of the open vacancy with the passivant beside it.", "In HSE06's charge −1 the passivant has left the defect's own atoms, and bonds to Si134.", "The lone interstitial: In HSE06's charge +1 it brings the new bond O174–H226. In HSE06's charge −1 it brings the new bonds Hf16–O42, Hf16–O225, Hf22–O102, Hf22–O216 and Si128–H226.", "Bare: The defect may have further levels in its own layer's wider gap, since a charge whose orbital lies in the bands of amorphous HfO₂ can't be kept on it here.", "With the passivant: The defect may have further levels in its own layer's wider gap, since a charge whose orbital lies in the bands of amorphous HfO₂ can't be kept on it here.", "With the passivant: In charge −1 it lies 4.4 Å into the amorphous SiO₂ from interface 1, amorphous HfO₂ under amorphous SiO₂.", "With the passivant: At a level outside the gap of amorphous HfO₂, one of the two charges would in time give its carrier to those bands. It stays at the defect here, since this thin cell's gap is wider or its own atoms hold it.", "The interstitial H that some binding energies count from isn't at the named place in every charge. In HSE06 its charge +1 lies 5.7 Å into the amorphous SiO₂."], "conventions": "Edges, levels and orbitals count from each functional's own valence edge of amorphous HfO₂, where that layer comes nearest to the bare defect, though a lone interstitial inside that layer counts from the edge at its own place. A built-in field makes that edge vary with depth, which moves any energy that changes the charge. A binding energy is what it takes to remove the passivant, and a reaction energy is negative where passivation gives energy off. An energy at an edge or at mid-gap has the Fermi level there in amorphous HfO₂, and each defect in its lowest held charge. Atoms keep their numbers in the clean stack, added ones follow those, and z runs across the layers. Each near atom is at its periodic image nearest the defect, so a bond may cross the cell's edge. An IAO charge is an atom's charge in our DFT code's intrinsic atomic orbitals.", "band_edges_eV": {"HSE06": {"amorphous HfO₂": {"valence": 0.0, "conduction": 5.55}, "amorphous SiO₂": {"valence": -0.76, "conduction": 6.71}}, "HISS": {"amorphous HfO₂": {"valence": 0.0, "conduction": 6.36}, "amorphous SiO₂": {"valence": -0.87, "conduction": 7.67}}, "TASK": {"amorphous HfO₂": {"valence": 0.0, "conduction": 5.32}, "amorphous SiO₂": {"valence": -0.78, "conduction": 7.72}}, "r²SCAN": {"amorphous HfO₂": {"valence": 0.0, "conduction": 4.44}, "amorphous SiO₂": {"valence": -0.68, "conduction": 5.69}}}, "binding_energy_eV": {"against a free H atom": {"with both in charge +2": {"HSE06": 0.99, "HISS": 0.94, "r²SCAN": 1.07}, "with both in charge +1": {"HSE06": 3.89, "HISS": 3.99, "r²SCAN": 3.87}, "with both in charge 0": {"HSE06": 0.24, "HISS": 0.26, "r²SCAN": 0.42}, "at the valence edge": {"HSE06": 3.28, "HISS": 3.75, "r²SCAN": 2.73}, "at mid-gap": {"HSE06": 1.88, "HISS": 2.12, "r²SCAN": 1.76}, "at the conduction edge": {"HSE06": 2.86, "HISS": 3.03, "r²SCAN": 2.63}}, "against interstitial H, as found at one place 4.0 Å into the amorphous SiO₂": {"at the valence edge, where HSE06 gives that the charge +1": {"HSE06": -1.18}, "at mid-gap, where HSE06 gives that the charge +1": {"HSE06": 0.19, "r²SCAN": 0.27}, "at the conduction edge, where HSE06 gives that the charge −1": {"HSE06": 0.15, "r²SCAN": 0.07}}}, "reaction_energy_at_mid-gap_eV": {"exchanging atoms with H₂ molecules": {"HSE06": 0.38, "HISS": 0.14, "r²SCAN": 0.58}}, "effect on the gap of amorphous HfO₂": {"bare, it has a deep level in the gap; with the passivant, it has a deep level in the gap, but in charge +3 the passivant has left the vacancy": ["HSE06", "HISS"], "bare, it has a deep level in the gap; with the passivant, it has a deep level in the gap": ["TASK", "r²SCAN"]}, "lowest_held_charges_as_the_Fermi_level_rises_through_that_gap": {"bare": {"HSE06": ["+2", "0"], "HISS": ["+2", "0"], "TASK": ["+2", "0"], "r²SCAN": ["+2", "0"]}, "passivated": {"HSE06": ["+3", "+1", "−1"], "HISS": ["+3", "+1", "−1"], "TASK": ["+1", "−1"], "r²SCAN": ["+1", "−1"]}}, "charge_transition_levels_eV": {"bare": {"+2/+1, which are never the lowest together in HSE06": {"HSE06": 2.02, "HISS": 2.55, "TASK": 1.74, "r²SCAN": 1.14}, "+2/0": {"HSE06": 1.39, "HISS": 1.93, "TASK": 0.97, "r²SCAN": 0.62}, "+1/0, which are never the lowest together in HSE06": {"HSE06": 0.77, "HISS": 1.31, "TASK": 0.2, "r²SCAN": 0.11}}, "passivated": {"+3/+2, which are never the lowest together in HSE06": {"HSE06": 2.29, "HISS": 2.81, "TASK": 1.81, "r²SCAN": 1.44}, "+3/+1": {"HSE06": 0.71, "HISS": 1.15, "TASK": -0.03, "r²SCAN": -0.11}, "+2/+1, which are never the lowest together in HSE06": {"HSE06": -0.88, "HISS": -0.5, "TASK": -1.87, "r²SCAN": -1.66}, "+1/0, which are never the lowest together in HSE06": {"HSE06": 4.42, "HISS": 5.04, "TASK": 4.32, "r²SCAN": 3.56}, "+1/−1": {"HSE06": 3.67, "HISS": 4.32, "TASK": 3.42, "r²SCAN": 2.9}, "0/−1, which are never the lowest together in HSE06": {"HSE06": 2.93, "HISS": 3.59, "TASK": 2.53, "r²SCAN": 2.23}}}, "agreement_of_the_functionals": {"spread_of_the_binding_energy_at_mid-gap": "0.36 eV, or 19% of HSE06's binding energy", "all_give_the_reaction_with_the_elements_one_sign": true}, "bare_at_mid-gap_in_HSE06": [{"charge": "0", "net_spin_moment_mu_B": 0, "atoms": [{"atom": "Si121", "bonds_angstrom": {"O182": 1.616, "O165": 1.621, "O93": 1.632, "Si139": 2.329}, "bond_angles_degrees": [103.7, 105.5, 105.7, 109.8, 112.2, 119.2], "iao_charge": 1.37, "iao_charge_in_the_clean_stack": 1.83}, {"atom": "Si139", "bonds_angstrom": {"O217": 1.618, "O156": 1.62, "O51": 1.637, "Si121": 2.329}, "bond_angles_degrees": [96.1, 105.4, 106.1, 111.3, 117.1, 120.1], "iao_charge": 1.4, "iao_charge_in_the_clean_stack": 1.85}], "distances_across_the_defect_angstrom": {"Si121–Si139": 2.33}, "new_bonds_angstrom": {"Si121–Si139": 2.33}, "largest_move_of_a_host_atom_angstrom": {"within 5 Å": 0.39, "beyond": 0.2}, "localised_orbitals": [{"eV": 0.1, "spin": "both", "filling": 1.0, "share_on_the_near_atoms": 0.92, "largest_shares": {"Si121": 0.23, "Si139": 0.22, "O217": 0.12, "O182": 0.1}}], "included_correction_for_periodic_images_eV": 0.0}], "passivated_in_HSE06": [{"charge": "+3", "net_spin_moment_mu_B": 0, "atoms": [{"atom": "H226", "bonds_angstrom": {"O111": 1.017}, "iao_charge": 0.41}, {"atom": "Si121", "bonds_angstrom": {"O182": 1.569, "O93": 1.578, "O165": 1.611, "O57": 1.752}, "bond_angles_degrees": [89.5, 102.7, 111.0, 112.4, 117.7, 122.1], "iao_charge": 1.83, "iao_charge_in_the_clean_stack": 1.83}, {"atom": "Si139", "bonds_angstrom": {"O156": 1.542, "O51": 1.545, "O217": 1.558}, "bond_angles_degrees": [117.6, 120.8, 121.2], "iao_charge": 1.9, "iao_charge_in_the_clean_stack": 1.85}, {"atom": "Hf31", "bonds_angstrom": {"O105": 2.003, "O115": 2.087, "O103": 2.137, "O223": 2.139, "O187": 2.141, "O89": 2.26, "O203": 2.438}, "iao_charge": 1.59, "iao_charge_in_the_clean_stack": 1.58}, {"atom": "O85", "bonds_angstrom": {"Si146": 1.62, "Hf21": 2.024}, "bond_angles_degrees": [138.3], "iao_charge": -0.87, "iao_charge_in_the_clean_stack": -0.89}], "distances_across_the_defect_angstrom": {"Si121–Si139": 4.17}, "new_bonds_angstrom": {"O44–Si136": 2.06, "O57–Si121": 1.75, "O111–H226": 1.02}, "broken_bonds_angstrom": {"Hf31–O85": 2.89}, "largest_move_of_a_host_atom_angstrom": {"within 5 Å": 0.82, "beyond": 0.55}, "localised_orbitals": [{"eV": 3.94, "spin": "both", "filling": 0.0, "share_on_the_near_atoms": 0.79, "largest_shares": {"Si139": 0.41, "O217": 0.11, "O156": 0.1, "O51": 0.09}}, {"eV": 4.68, "spin": "both", "filling": 0.0, "share_on_the_near_atoms": 0.89, "largest_shares": {"Si139": 0.44, "O217": 0.11, "O156": 0.1, "O51": 0.1}}], "included_correction_for_periodic_images_eV": 1.24}, {"charge": "+2", "net_spin_moment_mu_B": 1, "atoms": [{"atom": "H226", "bonds_angstrom": {"O111": 1.0}, "iao_charge": 0.42}, {"atom": "Si121", "bonds_angstrom": {"O182": 1.566, "O93": 1.575, "O165": 1.608, "O57": 1.784}, "bond_angles_degrees": [88.7, 100.7, 112.5, 113.1, 118.7, 120.9], "iao_charge": 1.84, "iao_charge_in_the_clean_stack": 1.83}, {"atom": "Si139", "bonds_angstrom": {"O156": 1.608, "O217": 1.637, "O51": 1.637}, "bond_angles_degrees": [105.6, 107.9, 110.1], "iao_charge": 1.38, "iao_charge_in_the_clean_stack": 1.85}, {"atom": "Hf31", "bonds_angstrom": {"O105": 2.002, "O115": 2.087, "O103": 2.14, "O223": 2.141, "O187": 2.142, "O89": 2.267, "O203": 2.427}, "iao_charge": 1.58, "iao_charge_in_the_clean_stack": 1.58}, {"atom": "O85", "bonds_angstrom": {"Si146": 1.619, "Hf21": 2.022}, "bond_angles_degrees": [138.7], "iao_charge": -0.87, "iao_charge_in_the_clean_stack": -0.89}], "distances_across_the_defect_angstrom": {"Si121–Si139": 4.43}, "new_bonds_angstrom": {"O57–Si121": 1.78, "O111–H226": 1.0}, "broken_bonds_angstrom": {"Hf31–O85": 2.89}, "largest_move_of_a_host_atom_angstrom": {"within 5 Å": 0.75, "beyond": 0.58}, "hirshfeld_spins": {"Si139": 0.62}, "hyperfine_couplings_MHz": [{"atom": "Si139", "isotope": "Si-29", "isotropic": -1081.0, "principal_values": [-1202.4, -1020.6, -1020.1]}, {"atom": "O156", "isotope": "O-17", "isotropic": -70.3, "principal_values": [-89.8, -61.2, -59.9]}, {"atom": "O217", "isotope": "O-17", "isotropic": -43.8, "principal_values": [-70.9, -30.8, -29.8]}, {"atom": "O51", "isotope": "O-17", "isotropic": -32.3, "principal_values": [-60.4, -18.7, -17.7]}], "localised_orbitals": [{"eV": 1.37, "spin": "up", "filling": 1.0, "share_on_the_near_atoms": 0.85, "largest_shares": {"Si139": 0.57, "O217": 0.1, "O51": 0.1}}, {"eV": 4.69, "spin": "down", "filling": 0.0, "share_on_the_near_atoms": 0.77, "largest_shares": {"Si139": 0.51, "O217": 0.08}}], "included_correction_for_periodic_images_eV": 0.54}, {"charge": "+1", "net_spin_moment_mu_B": 0, "atoms": [{"atom": "H226", "bonds_angstrom": {"Si139": 1.449}, "iao_charge": -0.13}, {"atom": "Si121", "bonds_angstrom": {"O182": 1.573, "O165": 1.586, "O93": 1.592, "O217": 1.789}, "bond_angles_degrees": [99.4, 105.8, 105.9, 111.0, 114.6, 120.5], "iao_charge": 1.84, "iao_charge_in_the_clean_stack": 1.83}, {"atom": "Si139", "bonds_angstrom": {"H226": 1.449, "O156": 1.567, "O51": 1.601, "O217": 1.759}, "bond_angles_degrees": [103.3, 103.3, 105.3, 113.8, 114.6, 114.7], "iao_charge": 1.55, "iao_charge_in_the_clean_stack": 1.85}], "distances_across_the_defect_angstrom": {"Si121–Si139": 3.14}, "new_bonds_angstrom": {"Si121–O217": 1.79, "Si139–H226": 1.45}, "largest_move_of_a_host_atom_angstrom": {"within 5 Å": 1.09, "beyond": 0.38}, "included_correction_for_periodic_images_eV": 0.16, "near_atoms_angstrom": {"O93": [1.09, -0.22, 1.23], "Si121": [0.7, 1.28, 0.85], "O217": [-0.9, 1.65, 0.14], "Si139": [-2.11, 0.44, -0.26], "O156": [-2.01, -0.65, 0.86], "O111": [0.3, -2.29, 0.21], "O51": [-1.66, -0.07, -1.71], "O182": [1.62, 1.82, -0.3], "Si123": [1.31, -1.83, 1.36], "O196": [2.08, -0.21, -1.85], "O165": [0.77, 2.1, 2.2], "Si155": [2.63, 1.28, -1.43], "Si134": [1.24, -0.95, -3.02], "Si147": [-2.25, -1.79, 1.98], "Si124": [-0.8, -3.45, 0.06], "O95": [0.43, -2.29, -2.69], "H226": [-3.35, 1.18, -0.24], "O87": [-1.34, -1.29, 3.22], "O58": [0.29, 0.12, -3.76]}}, {"charge": "0", "net_spin_moment_mu_B": 1, "atoms": [{"atom": "H226", "bonds_angstrom": {"Si139": 1.475}, "iao_charge": -0.17}, {"atom": "Si121", "bonds_angstrom": {"O165": 1.609, "O182": 1.618, "O93": 1.63}, "bond_angles_degrees": [105.8, 106.6, 109.9], "iao_charge": 1.41, "iao_charge_in_the_clean_stack": 1.83}, {"atom": "Si139", "bonds_angstrom": {"H226": 1.475, "O51": 1.605, "O156": 1.611, "O217": 1.625}, "bond_angles_degrees": [97.3, 104.0, 109.7, 113.0, 115.0, 115.8], "iao_charge": 1.51, "iao_charge_in_the_clean_stack": 1.85}], "distances_across_the_defect_angstrom": {"Si121–Si139": 2.64}, "new_bonds_angstrom": {"Si139–H226": 1.48}, "largest_move_of_a_host_atom_angstrom": {"within 5 Å": 0.6, "beyond": 0.18}, "hirshfeld_spins": {"Si121": 0.45, "Si139": 0.15, "H226": 0.08}, "hyperfine_couplings_MHz": [{"atom": "Si121", "isotope": "Si-29", "isotropic": -1017.5, "principal_values": [-1124.3, -964.5, -963.6]}, {"atom": "H226", "isotope": "H-1", "isotropic": 200.2, "principal_values": [191.8, 198.3, 210.5]}, {"atom": "O165", "isotope": "O-17", "isotropic": -75.2, "principal_values": [-88.9, -68.7, -68.0]}, {"atom": "O217", "isotope": "O-17", "isotropic": -63.8, "principal_values": [-80.0, -55.8, -55.7]}], "localised_orbitals": [{"eV": 2.57, "spin": "up", "filling": 1.0, "share_on_the_near_atoms": 0.96, "largest_shares": {"Si121": 0.4, "H226": 0.16, "O217": 0.08, "Si139": 0.07}}, {"eV": 5.47, "spin": "down", "filling": 0.0, "share_on_the_near_atoms": 0.9, "largest_shares": {"Si121": 0.37, "H226": 0.15, "Si139": 0.08, "O217": 0.07}}], "included_correction_for_periodic_images_eV": 0.0}, {"charge": "−1", "net_spin_moment_mu_B": 0, "atoms": [{"atom": "H226", "bonds_angstrom": {"Si134": 1.465}, "iao_charge": -0.22}, {"atom": "Si121", "bonds_angstrom": {"O182": 1.605, "O165": 1.633, "O93": 1.636, "Si139": 2.337}, "bond_angles_degrees": [101.6, 106.4, 108.0, 108.6, 110.5, 120.8], "iao_charge": 1.37, "iao_charge_in_the_clean_stack": 1.83}, {"atom": "Si139", "bonds_angstrom": {"O51": 1.62, "O156": 1.622, "O217": 1.623, "Si121": 2.337}, "bond_angles_degrees": [94.0, 104.4, 105.6, 111.1, 118.2, 122.3], "iao_charge": 1.4, "iao_charge_in_the_clean_stack": 1.85}], "distances_across_the_defect_angstrom": {"Si121–Si139": 2.34}, "new_bonds_angstrom": {"Hf23–O58": 2.52, "Si121–Si139": 2.34, "Si134–H226": 1.46}, "largest_move_of_a_host_atom_angstrom": {"within 5 Å": 0.66, "beyond": 0.17}, "localised_orbitals": [{"eV": 0.37, "spin": "both", "filling": 1.0, "share_on_the_near_atoms": 0.9, "largest_shares": {"Si121": 0.19, "Si139": 0.19, "O217": 0.11, "O182": 0.1}}, {"eV": 1.12, "spin": "both", "filling": 1.0, "share_on_the_near_atoms": 0.93, "largest_shares": {"H226": 0.35, "O196": 0.19, "O95": 0.14}}], "included_correction_for_periodic_images_eV": 0.03}], "hydrogen's_vibrations_in_r²SCAN": {"charge": "+1", "stretches_with_only_that_bond's_atoms_moving_per_cm": [{"bond": "Si139–H226", "length_angstrom": 1.449, "with_H": {"harmonic": 2432, "anharmonic_fundamental": 2376}, "with_D": {"harmonic": 1750, "anharmonic_fundamental": 1721}}], "harmonic_modes_of_its_H_with_all_other_atoms_held_per_cm": [817, 859, 2393], "their_zero_point_energy_eV": {"H": 0.252, "D": 0.178}}, "higher_forms_with_the_passivant": {"charge +3": {"r²SCAN": [{"eV_higher": 0.63, "net_spin_moment_mu_B": 0, "new_bonds_angstrom": {"O57–Si121": 1.73, "O165–H226": 0.97}, "broken_bonds_angstrom": {"Hf31–O85": 2.96}}, {"eV_higher": 0.79, "net_spin_moment_mu_B": 0, "new_bonds_angstrom": {"O57–Si121": 1.76, "O111–Si139": 1.81}, "broken_bonds_angstrom": {"Hf31–O85": 2.94}}]}, "charge +1": {"HSE06": [{"eV_higher": 0.19, "net_spin_moment_mu_B": 0, "new_bonds_angstrom": {"Si121–H226": 1.57, "Si139–H226": 1.57}}], "r²SCAN": [{"eV_higher": 0.14, "net_spin_moment_mu_B": 0, "new_bonds_angstrom": {"Si121–H226": 1.56, "Si139–H226": 1.56}}, {"eV_higher": 0.32, "net_spin_moment_mu_B": 0, "new_bonds_angstrom": {"O93–H226": 1.02, "Si121–Si139": 2.31}}, {"eV_higher": 0.43, "net_spin_moment_mu_B": 0, "new_bonds_angstrom": {"Si121–Si139": 2.33}}, {"eV_higher": 0.5, "net_spin_moment_mu_B": 0, "new_bonds_angstrom": {"Si121–Si139": 2.35, "O217–H226": 0.99}}, {"eV_higher": 0.59, "net_spin_moment_mu_B": 0, "new_bonds_angstrom": {"O57–Si121": 1.86, "Si139–H226": 1.46}, "broken_bonds_angstrom": {"Hf31–O85": 2.87}}, {"eV_higher": 4.66, "net_spin_moment_mu_B": 0, "new_bonds_angstrom": {"O57–Si121": 1.82, "O111–H226": 1.0}, "broken_bonds_angstrom": {"Hf31–O85": 2.93}}]}, "charge 0": {"r²SCAN": [{"eV_higher": 0.09, "net_spin_moment_mu_B": 1, "new_bonds_angstrom": {"Si121–H226": 1.49}}, {"eV_higher": 0.55, "net_spin_moment_mu_B": 1, "new_bonds_angstrom": {"Si139–H226": 1.43}}, {"eV_higher": 0.85, "net_spin_moment_mu_B": 1, "new_bonds_angstrom": {"Si121–Si139": 2.34, "Si134–H226": 1.74}}]}, "charge −1": {"r²SCAN": [{"eV_higher": 1.09, "net_spin_moment_mu_B": 0, "new_bonds_angstrom": {"Si121–Si139": 2.32, "Si121–H226": 1.71, "Si123–H226": 1.68}}, {"eV_higher": 1.16, "net_spin_moment_mu_B": 0, "new_bonds_angstrom": {"Si121–Si139": 2.32, "Si121–H226": 1.57}}]}}, "run_times": ["r²SCAN relaxation in our DFT code, 74 runs (224 to 226 atoms): 109 to 2,841 s each on 16 vCPUs (AMD EPYC, AMD EPYC 9755, Intel Xeon, Intel Xeon 6975P-C).", "search of the defect's forms with the learned potential PET-MAD, 6 runs (224 to 226 atoms): 156 to 450 s each on 16 vCPUs (AMD EPYC, Intel Xeon).", "r²SCAN single point with a search for lower states in our DFT code, 12 runs (224 to 226 atoms): 203 to 1,349 s each on 16 vCPUs (AMD EPYC, Intel Xeon, Intel Xeon 6975P-C).", "r²SCAN rough single points on the proposed forms in our DFT code, 13 runs (224 to 226 atoms): 70 to 308 s each on 16 vCPUs (AMD EPYC, Intel Xeon).", "relaxations with a learned potential, and not DFT, 19 runs (224 to 226 atoms): 7 to 19 s each on one shared H100.", "HSE06 relaxation in our DFT code, 9 runs (224 to 226 atoms): 414 to 945 s each on 16 vCPUs (AMD EPYC, Intel Xeon, Intel Xeon 6975P-C, Intel Xeon Platinum 8488C).", "HSE06 single point with a search for lower states in our DFT code (225 atoms): 48 s on one H200.", "HSE06 relaxation in our DFT code, 4 runs (224 to 226 atoms): 657 to 1,314 s each on 32 vCPUs (AMD EPYC, Intel Xeon).", "HSE06 single point with a search for lower states in our DFT code, 11 runs (224 to 226 atoms): 947 to 2,074 s each on 32 vCPUs (AMD EPYC, AMD EPYC 9755, Intel Xeon).", "HISS single point with a search for lower states in our DFT code, 8 runs (224 to 225 atoms): 953 to 1,763 s each on 32 vCPUs (AMD EPYC, Intel Xeon).", "HISS single point with a search for lower states in our DFT code (225 atoms): 75 s on one H200.", "TASK single point with a search for lower states in our DFT code, 9 runs (224 to 225 atoms): 191 to 713 s each on 16 vCPUs (AMD EPYC, Intel Xeon, Intel Xeon 6975P-C).", "r²SCAN displacements of hydrogen in our DFT code (225 atoms): 547 s on 16 vCPUs (AMD EPYC).", "r²SCAN relaxation in our DFT code (225 atoms): 15 s on one H100."]}